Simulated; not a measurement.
{"film": "densified amorphous SiO₂", "guest": "Ni", "method": "Plane-wave PAW DFT in our DFT code, at Γ, in fixed periodic cells with one added atom of the guest. Many starts were proposed by a learned potential, and r²SCAN found every structure here, with a cutoff of 330 eV, coarse grids and a held total spin. Energies are single points at those structures, with a free spin and the program's search for lower electronic states, in r²SCAN, r²SCAN+rVV10 and PBEsol at 570 eV, and in HSE06 and DD-PBE0 at 510 eV. (The cutoffs are smooth, and the program's warnings quote their upper ends, 10% higher.) Another method may prefer another site, spin or path than r²SCAN's. DD-PBE0 is PBE0 with 1/ε∞ of exact exchange, here 0.43. A full shell with a wide gap was tested for a magnetic state only in r²SCAN. There is no spin–orbit coupling, and no thermal or zero-point term. A cell's highest filled and lowest empty Kohn–Sham levels are given where they lie at the guest, shifted for its images, which can put them outside the gap.", "cells": "The film is modelled by 5 periodic cells, with no surface, which were chosen from 12 for a low energy and a wide gap. Each was built from chosen groups, with no dangling bond, by Wooten, Winer and Weaire's bond switching on our own rough springs, at a chosen 2.7 g/cm³, so its chemistry is assumed, and a deposited film has more defects. The learned potential PET-MAD-S 1.6 then relaxed each, with or without a brief anneal, and kept whichever of 40 or more local disturbances lowered it, and r²SCAN+rVV10 relaxed it to zero stress. This record uses 2 of them.", "check_against_measurements": "We found no measured energy of solution or charge level to check these against. Ten ions' bonds in silica, two silicate glasses and As₂Se₃ were a mean of 3.7% from those in X-ray absorption, and mostly too long, which missed our mark of 3%. The measured ions have compensating charges nearby, which these lack, and six are in a glass of another composition.", "known_errors": "Cells scatter by a median 0.14 eV, and in 10 trials another seed's first search moved the stablest energy by a mean of 0.15 eV (each about 6% of a typical one), and at worst by 0.65 eV. In cells four times as large, 9 energies at charge +1 moved by a mean of 0.02 eV (about 1%), 16 at +2 by 0.10 eV (2%), and 10 at higher charges by 0.25 eV (5%), and at worst by 0.53 eV. About a tenth of charged sites have a potential that is centred away from the guest, and can be further off. VASP's r²SCAN, at the same structures, differed from 21 energies of solution by a mean of 0.04 eV (1.5%). A search twice as hard found a site over 0.1 eV lower for 16 of 81 charges, and ended that much higher for 3. Real films have rarer and deeper sites, and other defects, than a few small cells do, and their density may differ.", "film_alone": {"atoms_in_a_cell": {"Si": 40, "O": 80}, "density_g_per_cm3": 2.57, "r²SCAN_permittivity_at_Γ_as_a_median_of_three_cells": {"static": 4.32, "optical": 2.33}, "gap_at_Γ_eV": {"r²SCAN": 6.37, "r²SCAN+rVV10": 6.26, "PBEsol": 5.62, "HSE06": 7.54, "DD-PBE0": 10.23}}, "definitions": "An energy of solution is that of moving one atom from its own crystal (ferromagnetic fcc Ni, relaxed in each semilocal method on a dense mesh), or from the vacuum, to the lowest site found in a cell. Any electrons go to or from the middle of that method's gap. A real contact sets another Fermi level, and each eV higher adds the charge × 1 eV, so a negative energy needn't mean that the metal dissolves. A charge is the whole cell's, and needn't be the guest's oxidation state. Its images are corrected by Kumagai and Oba's scheme. Charges from −1 to +3 were tried. A learned potential relaxed over 100 starts in a cell, in its voids and its bonds, and at each charge r²SCAN relaxed the lowest few and some others. The guest replaces no atom, so a slow reaction with the film could end lower. A charge has values only if r²SCAN leaves no loose electron, hole or spin in the film in at least half of the cells, though the film's own bonds may take up or give a pair of electrons. A level under 0 or over the gap lies in a band. Two of the film's atoms count as bonded up to 0.33 Å over their covalent radii's sum, unless both are Si, Ge, B or P and they share two or more N, O or C neighbours. A bond is listed as broken or made only if their distance also changes by over 0.5 Å, and a metal's contacts with metals, Si or Ge aren't listed.", "stablest_charge_at_mid-gap": {"r²SCAN": "+1", "r²SCAN+rVV10": "+1", "PBEsol": "+1", "HSE06": "+1", "DD-PBE0": "+1"}, "its_mean_energy_of_solution_eV": {"from_its_crystal": {"r²SCAN": 2.4, "r²SCAN+rVV10": 2.31, "PBEsol": 2.9}, "from_the_free_atom": {"r²SCAN": -2.19, "r²SCAN+rVV10": -2.54, "PBEsol": -2.56, "HSE06": -2.04, "DD-PBE0": -2.05}}, "references'_moments_μB": {"the_free_atom": 2.0, "an_atom_of_its_crystal": {"r²SCAN": 0.7, "r²SCAN+rVV10": 0.7, "PBEsol": 0.6}}, "mean_charge_levels_over_the_valence_edge_eV": {"r²SCAN": {"+3/+2": -1.17, "+2/+1": 1.97, "+1/0": 3.67, "0/−1": 4.78}, "r²SCAN+rVV10": {"+3/+2": -1.17, "+2/+1": 1.97, "+1/0": 3.67, "0/−1": 4.75}, "PBEsol": {"+3/+2": -1.27, "+2/+1": 1.16, "+1/0": 3.22, "0/−1": 4.35}, "HSE06": {"+3/+2": -0.84, "+2/+1": 2.77, "+1/0": 4.86, "0/−1": 5.59}, "DD-PBE0": {"+3/+2": 0.24, "+2/+1": 4.75, "+1/0": 6.68, "0/−1": 7.3}}, "methods_agree_on": {"the_stablest_charge": true, "the_sign_from_its_crystal": true, "the_sign_from_the_free_atom": true}, "by_charge": {"−1": {"mean_from_its_crystal_eV": {"r²SCAN": 4.47, "r²SCAN+rVV10": 4.47, "PBEsol": 4.86}, "mean_from_the_free_atom_eV": {"r²SCAN": -0.12, "r²SCAN+rVV10": -0.38, "PBEsol": -0.6, "HSE06": 0.86, "DD-PBE0": 1.7}, "r²SCAN_lowest_sites": {"cell 1": {"from_its_crystal_eV": 4.36, "charge_correction_in_that_eV": 0.37, "film's_bonds_changed": {"broken": {"Si–O": 1}}, "neighbours_Å": "O 1.89, Si 2.17, O 2.27", "guest's_Bader_charge_e": 0.28, "cell's_moment_μB": 1.0, "guest's_Hirshfeld_moment_μB": 0.9, "highest_filled_level": {"over_the_film's_valence_edge_eV": 5.35, "share_on_the_guest": 0.89}, "lowest_empty_level": {"over_the_film's_valence_edge_eV": 6.86, "share_on_the_guest": 0.75}, "atoms_within_3.6_Å_of_the_guest_xyz": "O -0.50 0.69 -1.68; Si 2.02 -0.66 0.45; O -2.07 0.75 0.57; Si 0.70 0.37 -2.63; O 1.09 2.29 1.20; O -1.25 -0.24 2.78; O 1.27 -1.18 -2.59; Si -2.58 -0.02 1.92; O 2.69 0.24 1.75; Si -2.31 2.31 0.12; O -0.98 3.15 -0.16; O 2.25 -2.23 0.93; O -1.27 -3.12 0.64; O 3.36 -0.50 -0.59; O 1.95 1.42 -2.52; Si 0.54 3.48 0.26"}, "cell 2": {"from_its_crystal_eV": 4.58, "charge_correction_in_that_eV": 0.36, "film's_bonds_changed": {"broken": {"Si–O": 1}}, "neighbours_Å": "O 1.85, Si 2.12, O 2.41", "guest's_Bader_charge_e": 0.24, "cell's_moment_μB": 1.0, "guest's_Hirshfeld_moment_μB": 0.9, "highest_filled_level": {"over_the_film's_valence_edge_eV": 5.28, "share_on_the_guest": 0.88}, "lowest_empty_level": {"over_the_film's_valence_edge_eV": 6.95, "share_on_the_guest": 0.68}, "atoms_within_3.6_Å_of_the_guest_xyz": "O 0.99 -0.89 -1.28; Si 0.33 1.90 0.89; O -1.95 -0.56 -1.30; O -2.24 -0.37 1.13; Si 2.33 -0.36 -1.88; O -1.22 2.56 1.21; Si -3.13 -0.30 -0.22; Si -1.80 -0.48 2.69; O 1.06 2.05 2.39; O 1.14 3.12 0.03; Si -1.67 -0.55 -2.89; O 1.64 -2.28 1.92; O -0.58 -1.47 3.05; O 3.03 1.03 -1.32; O -0.43 0.30 -3.45"}}}, "0": {"mean_from_its_crystal_eV": {"r²SCAN": 2.88, "r²SCAN+rVV10": 2.84, "PBEsol": 3.31}, "mean_from_the_free_atom_eV": {"r²SCAN": -1.71, "r²SCAN+rVV10": -2.0, "PBEsol": -2.15, "HSE06": -0.96, "DD-PBE0": -0.49}, "r²SCAN_lowest_sites": {"cell 1": {"from_its_crystal_eV": 2.92, "film's_bonds_changed": {"broken": {"Si–O": 1}}, "neighbours_Å": "O 1.85, O 2.17, O 2.23, Si 2.27", "guest's_Bader_charge_e": 0.79, "cell's_moment_μB": 2.0, "guest's_Hirshfeld_moment_μB": 1.61, "highest_filled_level": {"over_the_film's_valence_edge_eV": 2.53, "share_on_the_guest": 0.36}, "lowest_empty_level": {"over_the_film's_valence_edge_eV": 4.08, "share_on_the_guest": 0.86}, "atoms_within_3.6_Å_of_the_guest_xyz": "O -0.44 0.39 -1.76; O 0.88 1.78 0.87; O -2.12 0.53 0.42; Si 2.04 -0.97 0.28; O -1.28 -0.55 2.52; Si 0.67 0.05 -2.83; O 2.62 -0.07 1.58; O -1.13 2.88 -0.37; Si 0.41 3.14 0.03; Si -2.66 -0.29 1.74; Si 2.26 1.49 1.76; Si -2.48 2.08 -0.04; O 1.18 -1.51 -2.73; O 2.06 -2.54 0.69; O 3.31 -0.80 -0.77; O 1.92 1.08 -2.73"}, "cell 2": {"from_its_crystal_eV": 2.84, "film's_bonds_changed": {"broken": {"Si–O": 1}}, "neighbours_Å": "O 1.78, O 1.94, Si 2.10, O 2.32", "guest's_Bader_charge_e": 0.11, "cell's_moment_μB": 0, "highest_filled_level": {"over_the_film's_valence_edge_eV": 3.18, "share_on_the_guest": 0.89}, "lowest_empty_level": {"over_the_film's_valence_edge_eV": 5.58, "share_on_the_guest": 0.5}, "atoms_within_3.6_Å_of_the_guest_xyz": "O 0.42 0.26 1.71; O -0.49 -0.04 -1.87; Si 2.04 -0.16 -0.48; O -2.19 -0.76 -0.05; Si -1.94 -0.80 -1.63; Si 0.26 1.76 2.22; O 2.09 -0.12 -2.15; Si 0.74 -0.33 -2.98; O 2.92 1.14 -0.03; O 2.73 -1.59 -0.10; O -0.57 3.09 -0.80; O 0.97 2.92 1.29; O -1.34 2.16 2.39; O -2.49 -0.60 2.42; Si -3.36 -0.48 1.08"}}}, "+1": {"mean_from_its_crystal_eV": {"r²SCAN": 2.4, "r²SCAN+rVV10": 2.31, "PBEsol": 2.9}, "mean_from_the_free_atom_eV": {"r²SCAN": -2.19, "r²SCAN+rVV10": -2.54, "PBEsol": -2.56, "HSE06": -2.04, "DD-PBE0": -2.05}, "r²SCAN_lowest_sites": {"cell 1": {"from_its_crystal_eV": 2.43, "charge_correction_in_that_eV": 0.38, "film's_bonds_changed": "none", "neighbours_Å": "O 2.00, O 2.05, O 2.06, O 2.17", "guest's_Bader_charge_e": 0.75, "cell's_moment_μB": 1.0, "guest's_Hirshfeld_moment_μB": 0.93, "highest_filled_level": {"over_the_film's_valence_edge_eV": 2.57, "share_on_the_guest": 0.91}, "lowest_empty_level": {"over_the_film's_valence_edge_eV": 4.87, "share_on_the_guest": 0.83}, "atoms_within_3.6_Å_of_the_guest_xyz": "O -1.40 -0.70 -1.25; O 0.76 1.12 1.54; O 1.64 0.16 -1.24; O -1.27 -0.40 1.72; Si -0.79 1.15 2.13; O 0.74 -2.11 -1.87; Si 2.15 -1.42 -1.41; O -1.61 2.19 1.24; Si -0.70 -1.62 -2.44; Si 2.01 0.33 2.26; Si 1.90 1.71 -1.73; O 1.32 -1.06 2.73; O -1.01 -2.96 0.78; Si -1.61 -2.01 1.96; Si -3.02 -0.39 -1.16; O 2.13 2.58 -0.39; O 2.73 -2.02 -0.04; O -3.33 0.87 -0.21; O 3.29 0.18 1.30; O 0.68 2.24 -2.67"}, "cell 2": {"from_its_crystal_eV": 2.37, "charge_correction_in_that_eV": 0.37, "film's_bonds_changed": "none", "neighbours_Å": "O 2.05, O 2.06, O 2.08, O 2.36", "guest's_Bader_charge_e": 0.77, "cell's_moment_μB": 1.0, "guest's_Hirshfeld_moment_μB": 0.95, "highest_filled_level": {"over_the_film's_valence_edge_eV": 2.74, "share_on_the_guest": 0.91}, "lowest_empty_level": {"over_the_film's_valence_edge_eV": 4.74, "share_on_the_guest": 0.83}, "atoms_within_3.6_Å_of_the_guest_xyz": "O 1.10 0.87 1.49; O -1.03 -0.25 -1.77; O 1.20 0.62 -1.58; O -0.47 -1.67 1.60; Si 0.19 0.18 -2.81; O 2.12 -1.47 1.18; Si 0.87 -2.52 1.18; Si 0.28 2.31 1.77; Si 2.41 -0.07 1.95; O -1.30 2.03 2.00; O 0.46 -3.14 -0.20; Si -2.17 -1.41 -2.02; O -2.99 0.17 1.41; Si 2.80 1.01 -1.55; O 0.78 3.24 0.53; O -3.08 1.59 -0.82; Si -2.24 0.87 2.67"}}}, "+2": {"mean_from_its_crystal_eV": {"r²SCAN": 3.62, "r²SCAN+rVV10": 3.46, "PBEsol": 4.55}, "mean_from_the_free_atom_eV": {"r²SCAN": -0.98, "r²SCAN+rVV10": -1.38, "PBEsol": -0.91, "HSE06": -1.04, "DD-PBE0": -1.69}, "r²SCAN_lowest_sites": {"cell 1": {"from_its_crystal_eV": 3.63, "charge_correction_in_that_eV": 1.5, "film's_bonds_changed": "none", "neighbours_Å": "O 2.04, O 2.04, O 2.06, O 2.11, O 2.26", "guest's_Bader_charge_e": 1.38, "cell's_moment_μB": 2.0, "guest's_Hirshfeld_moment_μB": 1.73, "lowest_empty_level": {"over_the_film's_valence_edge_eV": 0.83, "share_on_the_guest": 0.86}, "atoms_within_3.6_Å_of_the_guest_xyz": "O 1.24 0.50 1.54; O -1.23 -0.78 -1.43; O 0.67 0.78 -1.79; O -1.15 1.73 0.35; O 1.95 -1.15 -0.14; Si -0.41 -0.07 -2.71; O -2.36 -0.12 1.49; Si 2.39 -0.73 1.41; Si -1.99 1.44 1.76; O -0.76 -2.93 0.39; Si 1.76 2.06 -1.60; O 1.02 2.95 -0.46; Si -0.58 3.15 -0.33; Si 0.79 1.55 2.82; O -0.83 1.43 2.90; Si -2.89 -1.21 -1.56"}, "cell 2": {"from_its_crystal_eV": 3.6, "charge_correction_in_that_eV": 1.5, "film's_bonds_changed": "none", "neighbours_Å": "O 2.00, O 2.00, O 2.05, O 2.12, O 2.20", "guest's_Bader_charge_e": 1.37, "cell's_moment_μB": 2.0, "guest's_Hirshfeld_moment_μB": 1.72, "lowest_empty_level": {"over_the_film's_valence_edge_eV": 0.65, "share_on_the_guest": 0.86}, "atoms_within_3.6_Å_of_the_guest_xyz": "O -1.19 1.42 0.75; O 0.55 -1.49 -1.21; O -0.44 -0.58 1.92; O 1.90 0.92 0.18; O -1.84 -0.97 -0.71; Si -1.43 0.71 2.24; Si -0.96 -2.19 -1.38; Si 1.79 2.52 0.79; Si 1.70 -1.22 -2.41; O -1.16 1.09 -2.84; Si -2.37 2.30 -0.03; O 0.86 2.46 -2.09; Si 3.35 0.20 -0.35; Si 0.11 -1.85 2.83; O 0.53 3.38 0.27; O 1.21 0.07 -3.22; O 3.00 -0.79 -1.57; O 0.36 -3.00 1.74; Si -3.29 -0.28 -1.22; Si 0.36 1.43 -3.25"}}}, "+3": {"mean_from_its_crystal_eV": {"r²SCAN": 7.98, "r²SCAN+rVV10": 7.77, "PBEsol": 8.62}, "mean_from_the_free_atom_eV": {"r²SCAN": 3.38, "r²SCAN+rVV10": 2.92, "PBEsol": 3.16, "HSE06": 3.57, "DD-PBE0": 3.19}, "r²SCAN_lowest_sites": {"cell 1": {"from_its_crystal_eV": 7.84, "charge_correction_in_that_eV": 2.68, "film's_bonds_changed": "none", "neighbours_Å": "O 2.04, O 2.04, O 2.06, O 2.11, O 2.25", "guest's_Bader_charge_e": 1.38, "cell's_moment_μB": 3.0, "guest's_Hirshfeld_moment_μB": 1.73, "atoms_within_3.6_Å_of_the_guest_xyz": "O -1.23 -0.77 -1.42; O 1.23 0.51 1.55; O 0.67 0.78 -1.79; O -1.15 1.73 0.34; O 1.93 -1.14 -0.14; Si -0.41 -0.06 -2.71; O -2.37 -0.12 1.49; Si 2.38 -0.73 1.41; Si -1.99 1.43 1.76; O -0.76 -2.94 0.39; Si 1.75 2.06 -1.60; O 1.02 2.96 -0.45; Si -0.58 3.15 -0.33; Si 0.78 1.55 2.82; O -0.83 1.43 2.90; Si -2.89 -1.20 -1.56; Si 2.37 -2.49 -1.04"}, "cell 2": {"from_its_crystal_eV": 8.11, "charge_correction_in_that_eV": 3.15, "film's_bonds_changed": {"broken": {"Si–O": 2}, "made": {"Si–O": 2}}, "neighbours_Å": "O 1.93, O 2.10, O 2.17, O 2.18, O 2.25", "guest's_Bader_charge_e": 1.45, "cell's_moment_μB": 3.0, "guest's_Hirshfeld_moment_μB": 1.8, "lowest_empty_level": {"over_the_film's_valence_edge_eV": -1.6, "share_on_the_guest": 0.1}, "atoms_within_3.6_Å_of_the_guest_xyz": "O 1.56 -0.42 -1.06; O 0.73 -1.46 1.33; O -1.60 0.70 1.29; O -1.40 -0.86 -1.44; O -0.45 1.44 -1.68; O 1.75 0.75 1.77; Si -1.60 0.49 -2.42; O 0.03 -2.89 -0.72; O 2.11 1.77 -1.35; Si 1.91 -0.80 2.29; Si 0.44 -3.03 0.83; Si -0.97 -2.44 -1.91; Si 0.84 2.27 -2.28; Si -2.68 -0.46 1.94; Si 2.89 0.35 -1.64; Si -1.66 2.32 1.84; O -1.14 3.25 0.64; O -3.24 -1.39 0.75"}}}}, "doubts": ["Some of these results are doubtful; see the notes after them."], "notes_on_the_results": {"doubts": ["At charge 0, the cells' sites rank quite differently in PBEsol and DD-PBE0 than in r²SCAN, so the mean there is probably too high, and its levels unsure.", "At charge +3 in cell 1, in r²SCAN, r²SCAN+rVV10, PBEsol, HSE06 and DD-PBE0, a hole lies in the film, or in a new bond between its anions.", "At charge +3 in cell 1, the state in r²SCAN, r²SCAN+rVV10, PBEsol, HSE06 and DD-PBE0 has a moment of about 3 μB, but the structure was found with 1.", "At charge +3 in cell 1, the program questions the state or energy in HSE06 (gap_may_close).", "At charge +3 in cell 1, the program questions the state or energy in HSE06 and DD-PBE0 (unstable_start).", "At charge +3, the cells' sites rank quite differently in DD-PBE0 than in r²SCAN, so the mean there is probably too high, and its levels unsure."]}, "run_times": ["the guest's starting places, by geometry alone, 2 runs: 16 to 18 s each on 4 vCPUs (Intel Xeon).", "relaxations with a learned potential, and not DFT, 20 runs (121 atoms): 7 to 28 s each on one shared H100.", "relaxations at each charge, in r²SCAN at the searches' cutoff, in our DFT code, 2 runs (121 atoms): 185 to 210 s each on one H100.", "single points in r²SCAN, then r²SCAN+rVV10, then PBEsol, with the search for lower states, in our DFT code, 12 runs (120 to 121 atoms): 51 to 554 s each on 8 vCPUs (AMD EPYC, AMD EPYC 9755, Intel Xeon Platinum 8259CL, Intel Xeon Platinum 8375C).", "single points in HSE06, then DD-PBE0, with the search for lower states, in our DFT code, 2 runs (120 atoms): 13 to 21 s each on one H200.", "relaxations at each charge, in r²SCAN at the searches' cutoff, in our DFT code (121 atoms): 800 s on 4 vCPUs (AMD EPYC 9755).", "single points in HSE06, then DD-PBE0, with the search for lower states, in our DFT code, 10 runs (121 atoms): 27 to 59 s each on one H100.", "relaxations of the film with the guest taken out, in r²SCAN at the searches' cutoff, in our DFT code, 2 runs (120 atoms): 276 to 324 s each on 4 vCPUs (AMD EPYC 9755).", "single points in r²SCAN, with the search for lower states, in our DFT code (120 atoms): 40 s on 8 vCPUs (AMD EPYC 9755).", "the free atom in r²SCAN, in our DFT code (1 atoms): 366 s on 8 vCPUs (AMD EPYC).", "the free atom in r²SCAN+rVV10, in our DFT code (1 atoms): 402 s on 8 vCPUs (AMD EPYC).", "the free atom in PBEsol, in our DFT code (1 atoms): 344 s on 8 vCPUs (AMD EPYC).", "the free atom in HSE06, in our DFT code (1 atoms): 171 s on 8 vCPUs (AMD EPYC).", "the free atom in DD-PBE0, in our DFT code (1 atoms): 537 s on 8 vCPUs (Intel Xeon).", "the guest's own crystal, relaxed in r²SCAN, in our DFT code (1 atoms): 9 s on 8 vCPUs (AMD EPYC).", "the guest's own crystal, relaxed in r²SCAN+rVV10, in our DFT code (1 atoms): 8 s on 8 vCPUs (AMD EPYC).", "the guest's own crystal, relaxed in PBEsol, in our DFT code (1 atoms): 8 s on 8 vCPUs (AMD EPYC)."]}